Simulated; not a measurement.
{"molecule": "Al(iBu)Cl2", "what": "The cross section and rate for the ionisation of dichloro(isobutyl)aluminium by electrons, with its polarisability, in the gas", "formula": "C4H9AlCl2", "ligands": {"iBu": "isobutyl"}, "about": "Each species is calculated as one molecule in vacuum, in its lowest form found. Molecules are chosen to fill series, and some have never been made.", "series": ["The ions of AlCl2X, in the gas", "The ions of Al(iBu)X2, in the gas", "The ions of Al(iBu)₃₋ₙClₙ, in the gas", "The ions of Al(iBu)Clₙ, in the gas"], "method": {"structure": "The lowest form found of the neutral, a singlet, from starts that the learned potential OrbMol-v2 proposed. It was relaxed in ωB97X-D3(BJ), in PySCF.", "cross_section": "The binary-encounter-Bethe (BEB) model of Kim and Rudd (Phys. Rev. A 50, 3954), a formula with no fitted constant, on the binding and kinetic energies of Hartree–Fock orbitals from PySCF 2.15.1. Those are in def2-TZVP. The level with the largest share (97%) of the orbital that ωB97X-D3(BJ)'s ion lacks is moved to ωB97M-V's vertical ionisation energy, as is any that lies above that, and the others keep Hartree–Fock's energies, which are often too deep. The rates depend strongly on those levels, so they're rougher than the peak. It's the total over all the ions that a collision gives, but leaves out excitation followed by autoionisation. Orbitals of like energies are listed together. Atoms beyond Ne have that basis uncontracted, and SBKJC core potentials, after Huo and Kim (Chem. Phys. Lett. 319, 576). Ionisation from those cores is left out.", "on_G₀W₀'s_levels": "The same sum, on ωB97X-D3(BJ)'s orbitals in that basis, with their binding energies from PySCF's G₀W₀ (density-fitted, by analytic continuation), and with no level moved. Each estimates a band of the photoelectron spectrum, without spin–orbit coupling, though beyond about 20 eV a real band often breaks up into satellites. Levels that DFT puts deeper than 40 eV only keep DFT's energies, and are marked so. A level's make-up is Löwdin's, in the free atoms' orbitals.", "dipole_and_polarisability": "ωB97M-V without its VV10 term, in PySCF, with all electrons in x2c-TZVPPall and diffuse functions. The polarisability is the electronic part alone, from the dipole in small static fields."}, "checks_against_measurements": ["On 13 measured peak cross sections of main-group molecules (etchants, CO2 and halides of Si, Ga, Ge and Sn), BEB on Hartree–Fock's levels is off by a mean of 1.54 Å² (20.6%), and it misses the limits that were set beforehand (20% in values, 50% in their differences, and 85% of those with the right sign). Its mean signed error is -9.8%, and its largest is 3.71 Å². Its differences between related molecules are 38% off, and 10 of the 11 that are clearly not zero have the right sign. On those 13, BEB on G₀W₀'s levels is off by 22.7%, and misses the limits too. On 7 more (alcohols, oxides of nitrogen and C2H2), which are too few to judge, the two are off by 12.5% and 20.6%, or 16.1% and 19.5% with a rough value for SiMe4.", "The rates, and the cross sections away from the peak, aren't checked.", "On 240 measured photoelectron bands up to 20 eV, of 50 small closed-shell molecules with no metal (matched in order), G₀W₀ is off by a mean of 0.24 eV (1.6%) and at most 1.0 eV, which passes the limit of 3% that was set beforehand. On 58 measured first bands of closed shells, many with heavy atoms, G₀W₀ is off by a mean of 0.15 eV (1.3%) and at most 0.5 eV, which passes the limit of 3% that was set beforehand. Radicals' aren't checked.", "On 16 measured polarisabilities (of hydrides, halides, three metallocenes and OsO4), ωB97M-V is off by a mean of 0.31 Å³ (3.6%), which passes the limit of 6% that was set beforehand, as do its trends. It had no case like this one, so this counts as unchecked."], "vertical_ionisation_energy_eV": {"ωB97M-V": 10.25, "PBE0-D3(BJ)": 9.97, "r²SCAN-D4": 9.75, "B2GP-PLYP-D3(BJ)": 10.19, "CCSD(T)": 10.32}, "Hartree–Fock_orbitals_[binding_eV,kinetic_eV,electrons]": [[11.2, 30.0, 2, "moved to the ionisation energy"], [12.3, 23.8, 2], [12.6, 22.7, 2], [12.9, 27.6, 4], [13.1, 29.0, 2], [13.2, 24.2, 2], [13.9, 23.9, 2], [13.9, 29.1, 2], [14.9, 26.2, 4], [15.4, 23.4, 2], [16.2, 24.1, 2], [16.8, 23.9, 2], [17.6, 24.1, 2], [21.2, 32.6, 2], [25.2, 34.3, 2], [25.7, 34.6, 2], [29.2, 14.7, 2], [29.5, 16.8, 2], [29.8, 31.2, 2], [305.6, 435.9, 8]], "BEB_cross_section_Å²": {"12 eV": 0.23, "15 eV": 1.84, "20 eV": 6.36, "30 eV": 12.7, "50 eV": 17.9, "70 eV": 18.9, "100 eV": 18.3, "200 eV": 14.3, "500 eV": 8.24, "1000 eV": 4.96}, "its_peak": {"eV": 72, "Å²": 19.0}, "BEB_rate_coefficient_for_Maxwellian_electrons_m³_per_s": {"kT = 2 eV": {"value": 2.7e-16, "with_the_methods'_highest_and_lowest_ionisation_energies": [2.7e-16, 3.1e-16]}, "kT = 3 eV": {"value": 2.8e-15, "with_the_methods'_highest_and_lowest_ionisation_energies": [2.7e-15, 3e-15]}, "kT = 5 eV": {"value": 2.1e-14, "with_the_methods'_highest_and_lowest_ionisation_energies": [2.1e-14, 2.2e-14]}, "kT = 10 eV": {"value": 1.2e-13, "with_the_methods'_highest_and_lowest_ionisation_energies": [1.2e-13, 1.3e-13]}}, "on_G₀W₀'s_levels": {"G₀W₀_levels_[binding_eV,kinetic_eV,electrons,make-up]": [[10.5, 30.6, 2, "63% C 2p, 22% Cl 3p"], [11.7, 24.1, 2, "97% Cl 3p"], [12.0, 23.0, 2, "98% Cl 3p"], [12.1, 29.6, 2, "46% C 2p, 41% H 1s"], [12.3, 28.4, 4, "42% Cl 3p, 40% C 2p"], [12.5, 23.9, 2, "69% Cl 3p"], [13.1, 29.6, 2, "59% C 2p, 28% H 1s"], [13.2, 24.0, 2, "81% Cl 3p"], [14.1, 26.7, 4, "56% C 2p, 33% H 1s"], [14.5, 24.4, 2, "40% Cl 3p, 34% C 2p"], [15.2, 24.1, 2, "53% C 2p"], [15.7, 23.9, 2, "58% C 2p, 24% H 1s"], [16.3, 24.5, 2, "66% C 2p, 24% H 1s"], [19.1, 33.2, 2, "36% C 2p, 32% H 1s"], [22.1, 35.1, 2, "49% C 2s, 27% H 1s"], [22.8, 35.4, 2, "48% C 2s, 33% H 1s"], [24.7, 14.9, 2, "85% Cl 3s"], [25.2, 20.9, 2, "58% Cl 3s"], [25.6, 27.7, 2, "44% C 2s, 26% Cl 3s"], [279.7, 435.5, 8, "99% C 1s", "DFT's"]], "BEB_cross_section_Å²": {"12 eV": 0.212, "15 eV": 2.56, "20 eV": 7.69, "30 eV": 14.7, "50 eV": 20.2, "70 eV": 21.0, "100 eV": 20.2, "200 eV": 15.6, "500 eV": 8.92, "1000 eV": 5.35}, "its_peak": {"eV": 70, "Å²": 21.0}, "BEB_rate_coefficient_for_Maxwellian_electrons_m³_per_s": {"kT = 2 eV": 3.5e-16, "kT = 3 eV": 3.5e-15, "kT = 5 eV": 2.6e-14, "kT = 10 eV": 1.4e-13}, "agreement": "Its first level, at 10.53 eV, is 3% above ωB97M-V's vertical ionisation energy. Its peak is 11% above that on Hartree–Fock's levels, and its rate at kT = 3 eV is 26% above theirs."}, "in_ωB97M-V": {"dipole_moment_D": 2.59, "mean_polarisability_Å³": 15.1}, "atoms_in_ωB97X-D3(BJ)_Å": "Al 0.000 0.000 0.000; C -2.448 -1.490 -0.871; C -2.289 -1.494 0.654; C -2.981 -2.710 1.276; C -0.795 -1.422 1.035; H -1.913 -2.340 -1.327; H -2.052 -0.559 -1.329; H -3.504 -1.547 -1.179; H -2.783 -0.585 1.042; H -2.874 -2.707 2.373; H -4.058 -2.728 1.039; H -2.535 -3.645 0.898; H -0.298 -2.377 0.789; H -0.676 -1.270 2.121; Cl 1.536 -0.303 -1.384; Cl -0.692 1.964 0.198", "run_times": ["ωB97X-D3(BJ) relaxations of a neutral species, with its vibrations, and its single points in four functionals and with spin–orbit coupling, and its ions at that structure, its Hartree–Fock orbitals and its dipole in small fields, in PySCF (16 atoms): 549 s on 8 vCPUs (AMD EPYC).", "ωB97X-D3(BJ) single points of a neutral and its cation, with the neutral's Hartree–Fock orbitals and G0W0 levels, in PySCF (16 atoms): 159 s on 8 vCPUs (AMD EPYC)."]}